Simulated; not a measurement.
{"fragment": "SiH2Cl2", "formula": "SiH2Cl2", "face": "Rh(111)", "about": "Part of a network of reactions for the thermal atomic layer deposition of Rh on itself. The slab was cut from the crystal at rev-vdW-DF2's lattice (a = 3.811 Å), and is 6.6 Å thick, with its lowest 50% of atoms held. In rev-vdW-DF2's tests of this slab with Cl, CO and an adatom, a finer k-mesh than the energies' moved an energy of adsorption by up to 0.01 eV (0.6%), a wider cell (where the site was the same) by 0.04 eV (2.1%), and more held layers by 0.06 eV (3.0%), where the percentages are of those energies' mean size. The clean slab has no moment in rev-vdW-DF2, but r²SCAN+rVV10 has a magnetic state that is 3 meV an atom lower, which isn't used.", "method": "Plane-wave PAW DFT. rev-vdW-DF2 made the structures and vibrations, from starts that learned potentials proposed, and r²SCAN+rVV10, optB88-vdW and RPBE are single points on those structures. optB88-vdW is close kin to rev-vdW-DF2, so their agreement shows little, and RPBE has no dispersion, so it binds large fragments too weakly. A star marks what is adsorbed. Each fragment is alone in its cell on a clean face, where a film that grows is crowded and rough. Energies are electronic, with no zero-point energy unless they say so. The slab is Rh64, with its lowest 32 atoms held, in a cell of 1.01 nm² by 25 Å, with a dipole correction. Its k-mesh is 2×2 shifted for structures and 3×3 shifted for energies, which are extrapolated from a Gaussian smearing of 0.2 eV. Each energy had a search for lower electronic states. rev-vdW-DF2's also tested for a magnet, and the other methods have spin only where it found one. Free molecules and solids were relaxed in rev-vdW-DF2 too, in cells and meshes of their own, and each method has one cutoff for them and the slab. Atoms count as bonded within 1.22 times the sum of their covalent radii plus 0.1 Å, and hollows of different stacking aren't told apart. Wavenumbers are with the slab held still, so by the reduced mass the stretch of a bond to one of its atoms is too low, by up to about half where that atom is much the lighter.", "search": "The learned potential PET-MAD relaxed 112 starts, which were made by bringing the free molecule down onto the face, so a form that lies behind a barrier isn't among them. It then tried 64 changes to the lowest. Another learned potential relaxed 144 more starts. DFT relaxed 5 of the proposed structures.", "known_errors": ["Against 9 binding energies of H, O and small molecules on Ru, Rh and Ir, derived from measurements, the mean absolute error was 0.33 eV (29% of the mean size) in rev-vdW-DF2, 0.49 (43%) in r²SCAN+rVV10, 0.33 (29%) in optB88-vdW and 0.29 (25%) in RPBE. In rev-vdW-DF2, all of them were too strong. RPBE's error is mostly that of NH₃ and two alkanes, which it binds too weakly or not at all. In rev-vdW-DF2, 7 differences between them of over 0.2 eV (0.61 on average) were 25% off, and 100% had the right sign. So rev-vdW-DF2 missed our pass mark (0.2 eV and 25%, with differences under 50% off and 85% right in sign). Trends between faces are barely tested. No measured case had a halogen, a precursor or a large ligand, or was on Mo or a compound.", "A random 75 early fragments were searched again, about three times as hard and from another seed. In rev-vdW-DF2 that found a state over 0.1 eV lower (3% of a mean formation energy) in 6 of them, by at most 0.8 eV. The larger ones among them had had about 50 to 65 starts on PET-MAD, where later ones have 112."], "first_starts_that_became_something_else_on_PET-MAD": {"SiCl2* + 2 H*": 48, "SiHCl2* + H*": 29, "SiHCl* + Cl* + H*": 7, "SiCl* + Cl* + 2 H*": 5}, "outcome": "No minimum was found in which it stays whole. In rev-vdW-DF2 the lowest of its starts relaxed to SiHCl* + Cl* + H*.", "run_times": ["a search for a fragment's poses with the learned potential PET-MAD (69 atoms): 464 s on 16 vCPUs (AMD EPYC).", "relaxations with a learned potential, and not DFT (69 atoms): 26 s on one shared H100.", "rev-vdW-DF2 relaxation of a slab, 6 runs (64 to 69 atoms): 27 to 2,287 s each on 16 vCPUs (AMD EPYC, Intel Xeon).", "rev-vdW-DF2 single point on a slab, with a search for lower electronic states, 2 runs (64 atoms): 18 to 247 s each on 16 vCPUs (AMD EPYC).", "r²SCAN+rVV10 single point on a slab, with a search for lower electronic states (64 atoms): 101 s on 16 vCPUs (AMD EPYC).", "optB88-vdW single point on a slab, with a search for lower electronic states (64 atoms): 40 s on 16 vCPUs (AMD EPYC).", "RPBE single point on a slab, with a search for lower electronic states (64 atoms): 29 s on 16 vCPUs (AMD EPYC)."]}